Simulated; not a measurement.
{"formula": "Sn5W8O22", "space_group": "P6_3/m", "property": "point defect", "of": {"defect": "interstitial H"}, "method": {"name": "r²SCAN supercell at one k-point, searched from several starting structures in PBEsol, corrected for its size, and set against HSE06's band edges", "program": "VASP 6.6.1, with our DFT code for the band edges and the permittivity, and pydefect 0.10.1 for the correction", "known_error": "Hydrogen's levels were 0.07 eV from measured ones on average in eight semiconductors; formation energies were 0.5 eV off for Schottky and Frenkel pairs, nearly all in halides, and a like calculation of neutral oxygen vacancies was 0.8 eV off."}, "notes": ["Charges from +1 to −1 were calculated, in a supercell of 210 atoms whose images lie 13.4 Å apart. There, at one mean-value k-point, away from Γ, VASP relaxed twelve defect structures with PBEsol, and then, with r²SCAN, the best at each charge that the defect held. A relaxation stops, often at its first step in the second functional, once it is predicted to gain under 4 meV more in the first or 8 meV in the second, and that gain is counted. One that runs out of steps may have up to 50 meV left. The size correction (after Kumagai and Oba) uses a static permittivity of 16 to 25 by axis.", "Only its likeliest places were calculated, so a lower one may have been missed. Only the nearest neighbours are listed, so longer bonds may be left out.", "The remaining notes are on the crystal's structure and ground state.", "The gap in r²SCAN is typically 20 to 30% too narrow, by our tests."], "caution": "Some of these results are doubtful; see the notes after them.", "structure": {"cell": {"a": 7.735, "c": 18.634}, "sites": [["Sn", "4f", "1/3", "2/3", 0.0681], ["Sn", "6h", 0.1153, 0.3109, 0.25], ["W", "4f", "1/3", "2/3", 0.6702], ["W", "12i", 0.0561, 0.2225, 0.5599], ["O", "2a", 0, 0, 0.25], ["O", "6h", 0.4656, 0.1657, 0.25], ["O", "12i", 0.0563, 0.2334, 0.1224], ["O", "12i", 0.1219, 0.465, 0.6246], ["O", "12i", 0.1336, 0.72, 0.0029]], "relaxed_in": "r²SCAN", "starting_structure": "a calculated one from the Open Quantum Materials Database"}, "values": {"host_band_gap_eV": 2.36, "stable_charges": [1, 0], "further_charges_may_be_stable": true, "transition_levels": [{"charges": "+1/0", "above_valence_band_eV": null, "below_conduction_band_eV": null}], "formation_energy_with_fermi_level_at_valence_band_top_eV": {"+1": -0.69, "0": null, "-1": 4.29}, "formation_energy_with_fermi_level_in_mid_gap_eV": 0.49, "growth_for_these_energies": {"favours_the_defect": "most", "chemical_potentials_from_elements_at_0_K_eV": {"H": -0.71}, "in_equilibrium_with": ["H₂ gas at 1000 K and 1 bar"]}}, "ground_state": {"method": "r²SCAN", "program": "our DFT code", "energy_above_hull_meV_per_atom": 6, "magnetic_order": "none"}, "notes_on_the_results": {"notes": ["Aligned by the mean electrostatic potential, HSE06's valence-band top lies 0.32 eV below r²SCAN's, and its conduction-band bottom 0.38 eV above r²SCAN's, whose gap is 1.66 eV with the supercell's settings. These values leave out spin–orbit coupling, which narrows the ground state's gap by 0.07 eV. Unless it is said below, a deep level stays put while those edges move, so its depth changes by that edge's shift.", "The level (+1/0) isn't settled: at a charge of 0, the search for a trapped electron found only one that has at most a quarter of its orbital on any one atom, and whose depth this method can't give. It isn't known whether the defect can turn negative.", "At a charge of +1, it has 1 O at 0.99 Å.", "At a charge of −1 it or the atoms near it can rearrange, but the best such structure that was found misses being stable by 0.34 eV where it comes nearest: it has 2 Sn at 2.01 to 2.11 Å and 1 O at 2.36 Å.", "These further numbers aren't settled. A state at a charge of 0 isn't counted, since a carrier might trap itself more deeply. If it is counted, then by r²SCAN's own states, at +1, 0 and −1, (+1/0) lies 0.85 eV inside the conduction band. At a charge of 0 the search for a trapped electron found one that is bound by 0.43 eV, but only 13% of it lies on its leading atom. The distortion that traps the electron costs 0.31 eV, so that its light would peak at 1.61 eV.", "These numbers aren't settled, and are only for information. With the Fermi level at the valence-band top, the formation energy came out at 1.59 eV or less at a charge of 0. A bound isn't a run's energy, but that of the next charge with a weakly bound carrier added.", "H₂ is taken as no richer than at 1000 K and 1 bar, and all else is at 0 K. Steam and hydrogen's other gaseous compounds are counted only as solids at 0 K, so in a crystal that hydrogen reduces easily the true formation energy is higher. With the Fermi level less than 0.69 eV above the valence-band top its energy is below zero, so it would form until it had pushed the Fermi level back."]}, "run_times": {"this_property": ["Our DFT code, HSE06 single point with band energies (70 atoms, 9 k-points, bands at 1 k-point): 3.8 min on 32 vCPUs (AMD EPYC).", "Our DFT code, r²SCAN single point with band energies (70 atoms, 32 k-points, bands at 4 k-points): 19 s on 16 vCPUs (AMD EPYC).", "Our DFT code, r²SCAN DFPT Γ-point phonons, permittivity and Born charges with their ground state (70 atoms, 32 k-points, further k-points of its own for the field's response): 17 min on 16 vCPUs (AMD EPYC).", "pydefect, finite-size charge corrections, 29 runs: 2 to 14 s each on 4 vCPUs (AMD EPYC), summing to 3.1 min.", "Its runs, timed or not, include those on the perfect crystal, and any on an element, but not those behind its hull of competing phases."]}}